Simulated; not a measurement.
{"series": "The I1 stacking fault on (0 0 0 1) in wurtzite GaN, by free carriers", "what_changes": "the free carriers", "about": "These values are gathered from the members' own records, and the series may have further members that aren't given here. A pair of members is compared in the methods that have both. The methods disagree on it if two put it in opposite orders, each by more than any stated margin, and it's otherwise too close to tell if one is within that margin. Signs are counted likewise. A percentage is null where the mean size is within the margin. Agreement between methods doesn't show that they're right.", "quantities": [{"quantity": "the fault's energy, in mJ/m²", "methods_and_checks": [{"for": ["10×10²⁰ free electrons per cm³", "2×10²⁰ free electrons per cm³", "2×10²⁰ free holes per cm³", "10×10²⁰ free holes per cm³"], "about": "r²SCAN relaxed a member in the DFT code, with plane waves and PAW, and any other functional is a single point on that structure, scaled to its own volume but for HSE06 and TASK. The carriers have a uniform background of opposite charge in place of dopants, in the neutral crystal's lattice. The smearing weakens their binding, and a deep level can draw only on the carriers of this short cell. Against measured intrinsic, I2 and single Shockley faults in 20 semiconductors, the median error was 10% (6 mJ/m²) in r²SCAN, 11% in HSE06, 18% in PBEsol and 29% in LDA. r²SCAN missed by a factor of 1.7 to 4.6 in ZnO, where it was low, and in GaN, InN, BeO, ZnS and ZnSe, where it was high. Other stackings' energies weren't checked. The effect of strain or of carriers hasn't been checked against measurements."}, {"for": ["none"], "about": "r²SCAN relaxed a member in the DFT code, with plane waves and PAW, and any other functional is a single point on that structure, scaled to its own volume but for HSE06 and TASK. Against measured intrinsic, I2 and single Shockley faults in 20 semiconductors, the median error was 10% (6 mJ/m²) in r²SCAN, 11% in HSE06, 18% in PBEsol and 29% in LDA. r²SCAN missed by a factor of 1.7 to 4.6 in ZnO, where it was low, and in GaN, InN, BeO, ZnS and ZnSe, where it was high. Other stackings' energies weren't checked."}], "members": [{"member": "10×10²⁰ free electrons per cm³", "r2SCAN": 16.9, "HSE06": 25.8, "PBEsol": 12.8, "LDA": 10.9}, {"member": "2×10²⁰ free electrons per cm³", "r2SCAN": 23.1, "HSE06": 32.3, "PBEsol": 18.6, "LDA": 16.9}, {"member": "none", "r2SCAN": 25.1, "HSE06": 34.5, "PBEsol": 20.4, "LDA": 18.8}, {"member": "2×10²⁰ free holes per cm³", "r2SCAN": 25.0, "HSE06": 34.4, "PBEsol": 20.3, "LDA": 18.7}, {"member": "10×10²⁰ free holes per cm³", "note": "In HSE06 the DFT code warned of excitonic_instability. That is a numerical caution on a cell with little or no gap, and not a finding.", "r2SCAN": 25.3, "HSE06": 34.6, "PBEsol": 20.7, "LDA": 19.2}], "agreement": {"margin": 2.0, "all methods": {"on_each_member's_sign": {"agree": 5, "disagree": 0}, "on_each_pair's_order": {"agree": 5, "disagree": 0, "too_close_to_tell": 5}}, "HSE06 against r2SCAN": {"on_each_member's_sign": {"agree": 5, "disagree": 0}, "on_each_pair's_order": {"agree": 5, "disagree": 0, "too_close_to_tell": 5}, "mean_difference": 9.24, "mean_absolute_difference_as_percent_of_the_mean_size": 40.0, "mean_absolute_difference_in_changes_between_members_as_percent_of_their_mean_size": 6.4}, "PBEsol against r2SCAN": {"on_each_member's_sign": {"agree": 5, "disagree": 0}, "on_each_pair's_order": {"agree": 5, "disagree": 0, "too_close_to_tell": 5}, "mean_difference": -4.52, "mean_absolute_difference_as_percent_of_the_mean_size": 19.6, "mean_absolute_difference_in_changes_between_members_as_percent_of_their_mean_size": 7.4}, "LDA against r2SCAN": {"on_each_member's_sign": {"agree": 5, "disagree": 0}, "on_each_pair's_order": {"agree": 5, "disagree": 0, "too_close_to_tell": 5}, "mean_difference": -6.18, "mean_absolute_difference_as_percent_of_the_mean_size": 26.8, "mean_absolute_difference_in_changes_between_members_as_percent_of_their_mean_size": 4.3}}}]}